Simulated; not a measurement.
{"formula": "HfTi2Ni3PdAs4", "space_group": "Pm", "property": "relaxed structure and formation energy", "method": {"name": "r²SCAN", "program": "dft", "known_error": "On compounds other than oxides and halides in our tests, it missed measured formation enthalpies by 0.06 eV per atom and volumes by 1.6% on average. Its competing phases and elements may have used any of our builds. Put on one zero, their energies agreed within 0.13 meV per atom in nine of ten, but about one magnetic run in fifty ended in another state."}, "notes": ["A learned potential took the relaxation's first steps, and DFT finished it. No distortion of lower symmetry was looked for, except any that an order of spins or orbitals brings, so the crystal may be unstable against one.", "The values with spin–orbit coupling rest on a further run, with no atom moved. All the others leave it out.", "The hull is built from a list of measured and predicted phases of these elements, in the same method. Most of those were relaxed by a learned potential and then loosely by DFT, which in a few left the potential's cell as it was.", "In our tests the cohesive energies of 22 transition metals missed by 0.4 eV per atom on average, and a compound carries its elements' errors in proportion.", "The states at the Fermi level are averaged over about 0.1 eV.", "A label such as Ti1 counts that element's sites, in the structure's order.", "The formation energy is relative to hcp Hf, ω-Ti (lower in r²SCAN than its usual form), ferromagnetic fcc Ni, fcc Pd (ferromagnetic in r²SCAN, unlike the real metal; the moments lower that metal by about 10 meV per Pd atom) and black As (not its usual form).", "Our list of phases has no other structure of this formula, so none was compared."], "structure": {"cell": {"a": 6.368, "b": 3.754, "c": 7.13, "beta": 90.98}, "sites": [["Hf", "1a", 0, 0, 0], ["Ti", "1a", 0.4921, 0, 0.8536], ["Ti", "1b", 0.555, 0.5, 0.4792], ["Ni", "1a", 0.4169, 0, 0.2249], ["Ni", "1a", 0.8772, 0, 0.621], ["Ni", "1b", 0.6653, 0.5, 0.1128], ["Pd", "1b", 0.1717, 0.5, 0.7254], ["As", "1a", 0.2758, 0, 0.5245], ["As", "1a", 0.7876, 0, 0.3054], ["As", "1b", 0.2906, 0.5, 0.0705], ["As", "1b", 0.7684, 0.5, 0.7941]], "relaxed_in": "r²SCAN", "before_relaxation": {"source": "a calculated one from the Open Quantum Materials Database", "space_group": "Pm", "cell": {"a": 6.346, "b": 3.779, "c": 7.211, "beta": 90.51}, "sites": [["Hf", "1a", 0, 0, 0], ["Ti", "1a", 0.4936, 0, 0.8573], ["Ti", "1b", 0.5583, 0.5, 0.4837], ["Ni", "1a", 0.4178, 0, 0.2292], ["Ni", "1a", 0.8832, 0, 0.6219], ["Ni", "1b", 0.6678, 0.5, 0.1153], ["Pd", "1b", 0.1766, 0.5, 0.7317], ["As", "1a", 0.2762, 0, 0.5288], ["As", "1a", 0.7931, 0, 0.309], ["As", "1b", 0.289, 0.5, 0.077], ["As", "1b", 0.7696, 0.5, 0.7963]]}}, "values": {"formation_energy_eV_per_atom": -0.755, "energy_above_hull_meV_per_atom": 31, "cohesive_energy_eV_per_atom": 4.87, "band_gap_eV": 0.0, "states_at_fermi_level_per_eV_per_atom": 0.21, "unenhanced_sommerfeld_coefficient_mJ_per_K2_per_mol_of_atoms": 0.49, "density_g_per_cm3": 8.35, "volume_Å3_per_atom": 15.49, "magnetic_order": "none", "formation_energy_with_spin_orbit_eV_per_atom": -0.753, "band_gap_with_spin_orbit_eV": 0.0, "states_at_fermi_level_with_spin_orbit_per_eV_per_atom": 0.21, "dimensions_of_bonding": 3, "is_polar": true, "nearest_neighbours_Å": {"Ni–As": 2.31, "Pd–As": 2.46, "Hf–As": 2.58, "Ti–As": 2.6}, "neighbours": {"Hf": "5 As (1 at 2.58, 2 at 2.68 and 2 at 2.79 Å), 4 Ni (1 at 2.80, 2 at 2.96 and 1 at 3.08 Å), 2 Pd at 2.94 Å and 2 Ti at 3.32 and 3.38 Å", "Ti1": "5 As (2 at 2.61, 1 at 2.70 and 2 at 2.76 Å), 4 Ni (1 at 2.70, 2 at 2.84 and 1 at 2.98 Å), 2 Pd at 2.91 Å, 2 Ti at 3.29 Å and 2 Hf at 3.32 and 3.38 Å", "Ti2": "5 As (1 at 2.60, 2 at 2.61 and 2 at 2.70 Å), 5 Ni (1 at 2.72, 2 at 2.74 and 2 at 2.95 Å), 1 Pd at 3.03 Å and 2 Ti at 3.29 Å [1 more As at 3.34 Å]", "Ni1": "4 As (2 at 2.31, 1 at 2.33 and 1 at 2.42 Å), 2 Ni at 2.59 Å, 3 Ti (1 at 2.70 and 2 at 2.74 Å) and 1 Hf at 3.08 Å [NiAs₄ tetrahedron, angles 100 to 116°]", "Ni2": "4 As (1 at 2.31, 2 at 2.36 and 1 at 2.64 Å), 2 Pd at 2.75 Å, 1 Hf at 2.80 Å and 3 Ti (2 at 2.95 and 1 at 2.98 Å)", "Ni3": "4 As (1 at 2.38, 1 at 2.40 and 2 at 2.45 Å), 2 Ni at 2.59 Å, 3 Ti (1 at 2.72 and 2 at 2.84 Å) and 2 Hf at 2.96 Å [NiAs₄ tetrahedron, angles 100 to 117°]", "Pd": "4 As (2 at 2.46, 1 at 2.56 and 1 at 2.62 Å), 2 Ni at 2.75 Å, 3 Ti (2 at 2.91 and 1 at 3.03 Å) and 2 Hf at 2.94 Å [PdAs₄ tetrahedron, angles 95 to 119°]", "As1": "2 Ni at 2.33 and 2.64 Å, 2 Pd at 2.46 Å and 3 Ti (2 at 2.61 and 1 at 2.70 Å)", "As2": "4 Ni (1 at 2.31, 1 at 2.42 and 2 at 2.45 Å), 1 Hf at 2.58 Å and 2 Ti at 2.70 Å", "As3": "3 Ni (2 at 2.31 and 1 at 2.40 Å), 1 Pd at 2.56 Å, 2 Hf at 2.68 Å and 2 Ti at 2.76 Å", "As4": "3 Ni (2 at 2.36 and 1 at 2.38 Å), 3 Ti (1 at 2.60 and 2 at 2.61 Å), 1 Pd at 2.62 Å and 2 Hf at 2.79 Å"}, "shortest_distances_of_other_pairs_Å": {"Hf–Hf": 3.75, "Pd–Pd": 3.75}, "lowest_mixture_of_other_formulas": [{"formula": "Ti3Ni4As4", "space_group": "Pm", "share_of_atoms": 0.667, "formation_energy_eV_per_atom": -0.76, "structure_is_from": "OQMD"}, {"formula": "Hf3Pd4As4", "space_group": "Pm", "share_of_atoms": 0.215, "formation_energy_eV_per_atom": -0.847, "structure_is_from": "OQMD"}, {"formula": "Hf3Ni3As4", "space_group": "I-43d", "share_of_atoms": 0.1, "formation_energy_eV_per_atom": -0.851, "structure_is_from": "Alexandria"}, {"formula": "HfPd5As", "space_group": "P4/mmm", "share_of_atoms": 0.017, "formation_energy_eV_per_atom": -0.684, "structure_is_from": "Alexandria"}, {"formula": "NiPd2As2", "space_group": "Ibam", "share_of_atoms": 0.002, "formation_energy_eV_per_atom": -0.381, "structure_is_by_analogy": true}], "energy_above_that_mixture_meV_per_atom": 31}, "notes_on_the_results": {"notes": ["Through its 5 As, Hf shares edges with 2 Hf, 2 Ti, 4 Ni and 2 Pd, and corners with 8 Ti and 8 Ni. Through its 5 As, Ti1 shares edges with 2 Hf, 4 Ti, 4 Ni and 2 Pd, and corners with 4 Hf, 6 Ni and 2 Pd. Through its 5 As, Ti2 shares edges with 4 Ti, 5 Ni and 1 Pd, and corners with 4 Hf, 5 Ni and 3 Pd. Through its 4 As, Ni1 shares edges with 1 Hf, 3 Ti and 2 Ni, and corners with 3 Hf, 3 Ti, 4 Ni (Ni–As–Ni 108 to 129°) and 4 Pd. Through its 4 As, Ni2 shares edges with 1 Hf, 3 Ti and 2 Pd, and corners with 3 Hf, 5 Ti and 8 Ni (Ni–As–Ni 106 to 129°). Through its 4 As, Ni3 shares edges with 2 Hf, 3 Ti and 2 Ni, and corners with 2 Hf, 3 Ti, 6 Ni (Ni–As–Ni 100 to 128°) and 2 Pd. Through its 4 As, Pd shares edges with 2 Hf, 3 Ti and 2 Ni, and corners with 5 Ti, 6 Ni and 2 Pd (Pd–As–Pd 100°).", "No lower state came from starting with parallel or opposed spins.", "It has no gap, as the valence and conduction bands overlap, by at least 0.26 eV.", "With spin–orbit coupling it has no gap, as the valence and conduction bands overlap by at least 0.26 eV. Without it there is none, as they overlap by at least 0.26 eV. The two overlaps come from different k-points, so a change in them needn't all be the coupling's."]}, "run_times": {"relaxation_and_ground_state": ["The learned potential PET-OMat, first guess at the structure, which DFT may not use (11 atoms): 17 s on 4 vCPUs (AMD EPYC).", "r²SCAN single point, 4 runs (11 atoms): from 18 s to 51 s (both of those: 192 k-points, light settings) on 4 vCPUs (Intel Xeon), summing to 2.1 min.", "r²SCAN single point, 8 runs: from 8 s to 71 s (both of those: 11 atoms, 192 k-points, spin-polarised, light settings) on 16 vCPUs, summing to 3.2 min.", "r²SCAN relaxation (11 atoms, 216 k-points, 6 steps): 15 s on 16 vCPUs (AMD EPYC).", "r²SCAN single point with band energies, 2 runs (11 atoms, 252 k-points): 18 s (bands at 358 k-points) and 43 s (bands at 1,224 k-points) on 16 vCPUs (AMD EPYC).", "r²SCAN single point with band energies, 2 runs (11 atoms, 252 k-points): 57 s (bands at 19 k-points) and 57 s (bands at 10 k-points) on 4 vCPUs (Intel Xeon).", "r²SCAN single point with density of states (11 atoms, 96 k-points, 768-point k-mesh for the density of states): 16 s on 16 vCPUs (Intel Xeon).", "r²SCAN+SOC single point with density of states (11 atoms, 96 k-points, 768-point k-mesh for the density of states): 77 s on 16 vCPUs (Intel Xeon).", "r²SCAN+SOC single point with band energies (11 atoms, 96 k-points, bands at 15 k-points): 34 s on 16 vCPUs (Intel Xeon).", "Together these used 2.0 vCPU-hours."]}}